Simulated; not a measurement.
{"formula": "C15H18Cl2S2", "space_group": "C2/c", "property": "refractive index and optical absorption", "method": {"name": "r²SCAN+rVV10 by independent particles, moved to HSE06's gap, without excitons, local fields, phonons or spin–orbit coupling", "program": "dft", "known_error": "In our tests on three crystals of molecules or rare-gas atoms the refractive index was 6 to 9% too high, partly because their relaxed cells are denser than the measured ones."}, "notes": ["Local fields, which are strong in a molecule or a molecular ion, would lower the index most along its bonds, and can halve the birefringence.", "The onsets rest on HSE06's gap, which is too narrow in such crystals, and leave out excitons, which lower a real edge and so take back much of that error, or reverse it. In our two tests, that gap lay 0.3 and 0.4 eV above the measured edge of absorption.", "Coordinates of k are in the reciprocal axes of the conventional cell.", "The remaining notes are on the crystal's structure and ground state.", "In a crystal of molecules, the gap in r²SCAN+rVV10 was typically 35 to 45% narrower than by G₀W₀ in our tests."], "values": {"refractive_index_at_long_wavelengths": 1.8, "electronic_permittivity": 3.24, "refractive_index_at_589_nm": 1.84, "refractive_index_at_589_nm_by_polarisation": {"along b": 1.77, "at 13° from a": 1.78, "at 38° from c": 1.96}, "birefringence_at_long_wavelengths": 0.168, "birefringence_at_589_nm": 0.192, "abbe_number": 26, "onset_of_direct_absorption_at_1_per_μm_eV": 4.46, "onset_above_band_gap_eV": 0.05, "onset_of_direct_absorption_at_10_per_μm_eV": 4.6, "direct_absorption_at_589_nm_per_μm": 0, "efficiency_of_an_ideal_solar_cell_0.5_μm_thick_by_direct_absorption_percent": 0.0}, "structure": {"cell": {"a": 20.371, "b": 4.982, "c": 15.929, "beta": 114.73}, "sites": [["C", "4e", 0, 0.1802, 0.25], ["C", "8f", 0.0593, 0.4076, 0.6507], ["C", "8f", 0.0689, 0.3387, 0.296], ["C", "8f", 0.0954, 0.4707, 0.7503], ["C", "8f", 0.1072, 0.1235, 0.4569], ["C", "8f", 0.1153, 0.3042, 0.3872], ["C", "8f", 0.1614, 0.3623, 0.807], ["C", "8f", 0.2047, 0.1571, 0.784], ["H", "8f", 0.005, 0.0471, 0.1983], ["H", "8f", 0.0007, 0.417, 0.6225], ["H", "8f", 0.0552, 0.1547, 0.4603], ["H", "8f", 0.0763, 0.2169, 0.633], ["H", "8f", 0.1105, 0.0874, 0.9401], ["H", "8f", 0.1496, 0.1593, 0.5258], ["H", "8f", 0.1813, 0.0434, 0.2789], ["H", "8f", 0.2065, 0.2012, 0.7178], ["H", "8f", 0.2397, 0.3498, 0.1636], ["S", "8f", 0.1909, 0.4972, 0.9159], ["Cl", "8f", 0.0834, 0.3406, 0.0833]], "relaxed_in": "r²SCAN+rVV10", "starting_structure": "a measured one from the Crystallography Open Database"}, "ground_state": {"method": "r²SCAN+rVV10", "program": "dft", "energy_above_hull_meV_per_atom": 107, "magnetic_order": "none"}, "notes_on_the_results": {"notes": ["Every transition is moved up by 0.82 eV, which makes the least direct gap 4.45 eV, as in HSE06. The band gap in HSE06 is 4.41 eV, and without phonons nothing is absorbed between the two.", "The transition across r²SCAN+rVV10's least direct gap, at a point near k = (1, 0.23, 0), is weak: its Kane energy 2|p|²/m is 0.14 eV, as a mean over polarisations. The first transition at that point whose mean Kane energy is 1 eV or more lies 0.72 eV higher.", "Some polarisation reaches 1 per μm at 4.45 eV, and at 4.54 eV all of them do, a spread of 0.09 eV. The first polarisation lies at 9° from a and the last nearly perpendicular to the ab plane, 86° apart.", "Up to 11 eV, the mean ε₂, smoothed by 0.1 eV, has peaks of 2.2 at 4.7 eV, 4.8 at 5.4 eV and 2.7 at 9.0 eV."]}, "run_times": {"this_property": ["HSE06 single point with band energies (74 atoms, 12 k-points, bands at 6 k-points): 62 s on 32 vCPUs (Intel Xeon).", "r²SCAN+rVV10 single point with independent-particle optics (74 atoms, 36 k-points, 282 bands, k·p interpolation between the k-points): 38 s on 16 vCPUs (Intel Xeon).", "r²SCAN+rVV10 single point with independent-particle optics (74 atoms, 36 k-points, 1 k-point for the optics, 112 empty bands): 32 s on 16 vCPUs (Intel Xeon).", "Together these used 52 vCPU-minutes."]}}